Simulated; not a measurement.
{"formula": "LiAgFeBr5", "space_group": "C2/c", "property": "altermagnetism and spin splitting", "method": {"name": "r²SCAN+U+rVV10 (U = 2.5 eV on Fe)", "program": "dft", "known_error": "Its classing of a given order agreed with a second analysis for all 137 antiferromagnets in our tests, so it is as sure as the calculated order and structure."}, "notes": ["In the calculated order, spins are opposed in all of the Fe–Fe pairs at 5.60 Å and in none at 5.81 Å. The real crystal's pattern can be another.", "The remaining notes are on the crystal's structure and ground state.", "In our tests on five chlorides and bromides, the gap in r²SCAN with a U was up to 1.5 eV too narrow.", "r²SCAN+U+rVV10 can choose the wrong magnetic order, or give one to a crystal that really has none."], "structure": {"cell": {"a": 9.827, "b": 10.573, "c": 9.385, "beta": 113.32}, "sites": [["Li", "4a", 0, 0, 0], ["Ag", "4e", 0, 0.3467, 0.25], ["Fe", "4e", 0, 0.6624, 0.25], ["Br", "4e", 0, 0.1027, 0.25], ["Br", "8f", 0.138, 0.2126, 0.6508], ["Br", "8f", 0.1665, 0.4663, 0.9506]], "relaxed_in": "r²SCAN+U+rVV10 (U = 2.5 eV on Fe)", "starting_structure": "a calculated one from the Alexandria database"}, "values": {"is_altermagnet": false, "largest_spin_moment_within_a_sphere_μB": 3.86}, "ground_state": {"method": "r²SCAN+U+rVV10", "program": "dft", "energy_above_hull_meV_per_atom": 76, "magnetic_order": "antiferromagnetic"}, "notes_on_the_results": {"notes": ["It isn't an altermagnet, since a translation takes one spin's atoms to the other's, which makes the two spins' bands the same at every k-point. None of the orders that were searched is one."]}}